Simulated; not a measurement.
{"formula": "SrPt5Ga2", "space_group": "Immm", "property": "orbital make-up of the electronic states", "method": {"name": "r²SCAN, with Löwdin's projections of the states", "program": "our DFT code", "known_error": "In our tests on 61 crystals, our DFT code and VASP agreed within 0.05 eV on a centre and 1 point on a share nine times in ten, but another choice of orbitals often changes a share by 10 to 60% of itself, and typically moves a centre by 0.1 eV, or by 0.3 for an early metal's d and 0.7 for a metal's p."}, "notes": ["Our DFT code projects the states on free atoms' orbitals, made orthogonal by Löwdin's method, and our own script averages over energy, so counts and shares are approximate.", "A shell's centre is the mean energy of the middle 80% of its filled states, over all its element's atoms, and its marks are the means around their 10% and 90% points. Its count includes its share of the bonds, so a formally empty shell has one too.", "Energies are from the Fermi level, and states are counted down to −12 eV, or −17 for Ga 4s and Ga 4p. A shell may have gaps between its marks, so its centre is a mean and needn't be a level. Weight in a distant band can pull a mark far out, and the centre too.", "Densities of states are of both spins, and are converged to about 5%, except beside narrow peaks and in dips. Those at the Fermi level are averaged over about 0.1 eV, so beside a steep edge they take in its tail.", "The rest of the states lies in shells that aren't named, such as most elements' outer s, or in no orbital, as between the atoms. Most metals' empty p shells aren't projected on, so their neighbours' counts and shares take in part of that weight.", "The empty d shell of Sr is projected on for the shares, and not for the counts.", "The d shell of Sr is wide enough to take in part of the neighbours' states, so its weight at the Fermi level can be too high.", "These states are calculated without spin–orbit coupling, which would split Pt 5d."], "structure": {"cell": {"a": 3.951, "b": 7.188, "c": 10.003}, "sites": [["Sr", "2a", 0, 0, 0], ["Pt", "2d", 0.5, 0, 0.5], ["Pt", "8l", 0, 0.1946, 0.3539], ["Ga", "4j", 0.5, 0, 0.2548]], "relaxed_in": "r²SCAN", "starting_structure": "a calculated one from the Alexandria database"}, "values": {"filled_shells": {"Pt 5d": {"electrons_per_atom": 9.1, "centre_eV": -3.22, "lower_mark_eV": -5.4, "upper_mark_eV": -1.3}, "Ga 4s": {"electrons_per_atom": 1.3, "centre_eV": -7.19, "lower_mark_eV": -9.5, "upper_mark_eV": -1.4}, "Ga 4p": {"electrons_per_atom": 2.2, "centre_eV": -4.18, "lower_mark_eV": -6.7, "upper_mark_eV": -1.1}}, "states_at_the_fermi_level_per_eV_per_atom": 0.31, "mean_states_per_eV_per_atom_in_ranges_from_the_fermi_level": {"−1.5 to 0 eV": 0.6, "−0.3 to 0 eV": 0.3, "0 to 0.3 eV": 0.31, "0 to 1.5 eV": 0.37}, "shares_at_the_fermi_level_percent": {"Pt 5d": 57, "Ga 4p": 18, "Sr 4d": 7, "Ga 4s": 5, "the rest": 13}, "states_at_the_fermi_level_per_eV_per_atom_of_its_element": {"Sr 4d": 0.18, "Pt 5d": 0.28, "Ga 4s": 0.062, "Ga 4p": 0.22}}, "ground_state": {"method": "r²SCAN", "program": "our DFT code", "energy_above_hull_meV_per_atom": 22, "magnetic_order": "none"}, "notes_on_the_results": {"notes": ["Within 1.5 eV of the Fermi level the density of states, per eV and atom and averaged over about 0.1 eV, is highest (1.19) at the lower end of that range. Within 1.5 eV of the Fermi level it is lowest (0.29) at −0.20 eV."]}, "run_times": {"this_property": ["Our DFT code, r²SCAN single point with density of states, 2 runs (8 atoms, 10×10×10 k-mesh, 19×19×19 k-mesh for the density of states): 53 to 57 s each on 16 vCPUs (AMD EPYC).", "Of these, the runs added for the analysis of the shells (methods run: r²SCAN) used 14 vCPU-minutes.", "Of these, the runs added for the analysis of the Fermi level (methods run: r²SCAN) used 15 vCPU-minutes.", "A calculation may also rest on runs that weren't added for it."]}}